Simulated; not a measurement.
{"formula": "CdSiAsP", "space_group": "I2_12_12_1", "property": "point defect", "of": {"defect": "P vacancy"}, "method": {"name": "r²SCAN supercell at one k-point, searched from several starting structures in PBEsol, corrected for its size, and set against HSE06's band edges", "program": "VASP 6.6.1, with our DFT code for the band edges and the permittivity, and pydefect 0.10.1 for the correction", "known_error": "Seven anion vacancies' levels were 0.6 eV from measured ones on average; formation energies were 0.5 eV off for Schottky and Frenkel pairs, nearly all in halides, and a like calculation of neutral oxygen vacancies was 0.8 eV off."}, "notes": ["Charges from +3 to −3 were calculated, in a supercell of 48 atoms whose images lie 10.7 Å apart. There, at one mean-value k-point, away from Γ, VASP relaxed 20 defect structures with PBEsol, and then, with r²SCAN, the best at each charge that the defect held. A relaxation stops, often at its first step in the second functional, once it is predicted to gain under 4 meV more in the first or 8 meV in the second, and that gain is counted. One that runs out of steps may have up to 50 meV left. The size correction (after Kumagai and Oba) uses a static permittivity of 12.6 to 13.2 by axis.", "The remaining notes are on the crystal's structure and ground state.", "The gap in r²SCAN is typically 20 to 30% too narrow, by our tests."], "caution": "Some of these results are doubtful; see the notes after them.", "values": {"host_band_gap_eV": 1.85, "stable_charges": [3, 1, 0, -1, -2], "further_charges_may_be_stable": true, "transition_levels": [{"charges": "+3/+1", "above_valence_band_eV": 0.16, "below_conduction_band_eV": 1.69}, {"charges": "+1/0", "above_valence_band_eV": 0.58, "below_conduction_band_eV": 1.26}, {"charges": "0/-1", "above_valence_band_eV": 0.8, "below_conduction_band_eV": 1.04}, {"charges": "-1/-2", "above_valence_band_eV": 1.58, "below_conduction_band_eV": 0.26}], "formation_energy_with_fermi_level_at_valence_band_top_eV": {"+3": 1.46, "+2": 1.64, "+1": 1.77, "0": 2.35, "-1": 3.16, "-2": 4.74, "-3": 7.21}, "formation_energy_with_fermi_level_in_mid_gap_eV": 2.23, "growth_for_these_energies": {"favours_the_defect": "most", "chemical_potentials_from_elements_at_0_K_eV": {"P": -0.56}, "in_equilibrium_with": ["the phases into which the crystal would decompose, in its place", "elemental Si", "solid CdSiAs₂ from the Materials Project", "solid Cd₃As₂ from the Materials Project"]}, "opposite_growth": {"chemical_potentials_from_elements_at_0_K_eV": {"P": -0.17}, "in_equilibrium_with": ["the phases into which the crystal would decompose, in its place", "elemental As", "solid CdSiP₂ from the Materials Project"], "adds_to_formation_energy_eV": 0.38}, "unpaired_electrons": {"+3": 0, "+1": 0, "0": 1, "-1": 0, "-2": 1}, "capture_of_a_carrier": {"charge_before": 0, "captures": "electron", "zero_phonon_line_eV": 1.05, "relaxation_energy_eV": 0.25, "mean_phonon_energy_meV": 25, "huang_rhys_factor": 10.0, "classical_barrier_to_nonradiative_capture_eV": 0.61, "emission_peak_if_radiative_eV": 0.79, "emission_width_at_300_K_eV": 0.28}}, "structure": {"cell": {"a": 5.766, "b": 5.846, "c": 10.705}, "sites": [["Cd", "4c", 0, 0.25, 0.1173], ["Si", "4c", 0, 0.25, 0.6208], ["As", "4a", 0.2884, 0, 0.25], ["P", "4b", 0.25, 0.5485, 0]], "relaxed_in": "r²SCAN", "starting_structure": "a calculated one, made by putting other elements into a structure from the Materials Project or the Crystallography Open Database and relaxing it with the learned potential PET-OMat"}, "ground_state": {"method": "r²SCAN", "program": "our DFT code", "energy_above_hull_meV_per_atom": 6, "magnetic_order": "none"}, "notes_on_the_results": {"notes": ["Aligned by the mean electrostatic potential, HSE06's valence-band top lies 0.25 eV below r²SCAN's, and its conduction-band bottom 0.11 eV above r²SCAN's, whose gap is 1.49 eV with the supercell's settings. Unless it is said below, a deep level stays put while those edges move, so its depth changes by that edge's shift.", "The level (+3/+1) takes more than one electron at once, but there the charge +2 lies 0.02 eV higher, so near that a negative U isn't shown.", "At a charge of +3, its 2 nearest Si (at first 2.27 Å away) move about 0.6 Å outwards, and its 2 nearest Cd (at first 2.59 Å away) move about 0.45 Å outwards. At a charge of +1, its 2 nearest Si (at first 2.27 Å away) move about 0.25 Å inwards, and its 2 nearest Cd (at first 2.59 Å away) move about 0.4 Å outwards. At a charge of 0, with one unpaired electron and 43% of the atoms' spin on two Si, its 2 nearest Si (at first 2.27 Å away) move about 0.05 Å inwards, and its 2 nearest Cd (at first 2.59 Å away) move about 0.45 Å inwards. At a charge of −1, its 2 nearest Si (at first 2.27 Å away) move about 0.1 Å inwards, and its 2 nearest Cd (at first 2.59 Å away) move about 0.6 Å inwards. At a charge of −2, with one unpaired electron and 36% of the atoms' spin on two Cd, one Cd atom nearby moves 1.8 Å towards the site, and then has 2 Si at 2.61 to 2.65 Å, 1 Cd at 2.86 Å and 2 As at 3.13 Å.", "These energies put the crystal 6 meV per atom above its competing phases of other formulas, which is within the functional's error, so it is taken as level with them, which narrows the chemical potentials' range or fixes them.", "At a charge of 0 the defect can capture an electron from the conduction-band bottom, which frees 1.05 eV. The atoms then move, by 4.1 amu^½ Å in mass-weighted distance, and give 0.25 eV to phonons, so the emission peaks at 0.79 eV. Of that relaxation, 0.04 eV is the correction for the cell's size, mostly for the ions' polarisation beyond it. The motion and its forces are only those within the cell. By the forces that set off that motion, the phonons' mean energy is 25 meV, and so the Huang–Rhys factor is 10. That makes the band 0.19 eV wide at half its height in the cold, and 0.28 eV at 300 K. The two states' parabolas cross 0.61 eV up, which is the classical barrier to capture without light. Any error in HSE06's gap passes into these energies. Stiff modes rule the phonons' mean energy, so the Huang–Rhys factor is a lower bound. In our tests in GaN, this method's emission peaks were 0.15 to 0.9 eV too low.", "That near the valence-band top, and at so high a charge, (+3/+1) may not lie in the gap at all, given the error of the correction for the cell's size. That near the conduction-band bottom, and at so high a charge, (−1/−2) may not lie in the gap at all, given the error of the correction for the cell's size.", "The size correction reaches 1.6 eV, so the energy at a charge of −3 is less sure. The level (+3/+1) lies inside r²SCAN's own valence band, and would leave the gap if it moved with that edge to HSE06's. The charge 0 is stable by only 0.11 eV, which is within this method's error, so it may not be stable at all. Only the nearest neighbours are listed, so longer bonds may be left out."]}, "run_times": {"this_property": ["Our DFT code, r²SCAN single point (8 atoms, 72 k-points): 8 s on 4 vCPUs (AMD EPYC).", "Our DFT code, HSE06 single point with band energies (8 atoms, 75 k-points, bands at 5 k-points): 75 s on 16 vCPUs (AMD EPYC).", "Our DFT code, r²SCAN single point with band energies (8 atoms, 5×5×5 k-mesh, bands at 4 k-points): 13 s on 4 vCPUs (AMD EPYC).", "Our DFT code, r²SCAN DFPT Γ-point phonons, permittivity and Born charges with their ground state (8 atoms, 128 k-points, further k-points of its own for the field's response): 43 s on 16 vCPUs (AMD EPYC).", "pydefect, finite-size charge corrections, 25 runs: 2 to 3 s each on 4 vCPUs (AMD EPYC), summing to 70 s.", "Its runs, timed or not, include those on the perfect crystal, and any on an element, but not those behind its hull of competing phases."]}}